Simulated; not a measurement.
{"formula": "Ti2CoAg", "space_group": "P4/mmm", "property": "magnetic ground state among collinear orders", "method": {"name": "r²SCAN", "program": "dft", "known_error": "On metals of V to Ni other than oxides and halides in our tests, it told rightly whether a magnet has a net moment or is an antiferromagnet in 82 of 96, made strong magnets' net moments 14% too large on average, and gave moments to 13 of 22 that have no magnetic order. Its competing phases and elements may have used any of our builds. Put on one zero, their energies agreed within 0.13 meV per atom in nine of ten, but about one magnetic run in fifty ended in another state."}, "notes": ["The moments are spins alone, and a site's is that within a sphere whose radius is about 0.4 of its atom's shortest bond.", "The polarisation is averaged over about 0.1 eV.", "Moments that are too large can reverse the polarisation's sign, as they do in iron.", "r²SCAN puts the magnetic metals Cr, Fe and Co too low in energy beside many of their compounds, so one that has been made can seem unstable, most of all where that element is among its competing phases.", "In our tests r²SCAN made most magnetic metals' net moments too large, a few by over half. A weak moment can be several times too large, and even a large one may not be real."], "caution": "Some of these results are doubtful; see the notes after them.", "structure": {"cell": {"a": 2.904, "c": 7.222}, "sites": [["Ti", "2g", 0, 0, 0.2132], ["Co", "1c", 0.5, 0.5, 0], ["Ag", "1d", 0.5, 0.5, 0.5]], "relaxed_in": "r²SCAN", "starting_structure": "a calculated one from the Alexandria database"}, "values": {"magnetic_order": "ferromagnetic", "kind_of_order_is_decided_in_this_method": true, "net_moment_μB_per_formula_unit": 2.02, "magnetisation_T": 0.39, "site_moments_μB": {"Ti": 0.28, "Co": 1.32, "Ag": 0.04}, "spin_polarisation_at_fermi_level_percent": 40, "list_of_orders": [{"order": "parallel spins", "energy_meV_per_magnetic_atom": 0}, {"order": "spins opposed in none of the Co–Co pairs at 2.91 Å and half at 7.19 Å", "energy_meV_per_magnetic_atom": 14.1}, {"order": "spins opposed in none of the Co–Co pairs at 2.91 Å and all at 7.19 Å", "energy_meV_per_magnetic_atom": 21}, {"order": "spins opposed in half of the Co–Co pairs at 2.91 Å and none at 7.19 Å", "energy_meV_per_magnetic_atom": 32}, {"order": "spins opposed in all of the Co–Co pairs at 2.91 Å and none at 7.19 Å", "energy_meV_per_magnetic_atom": 57}]}, "ground_state": {"method": "r²SCAN", "program": "dft", "energy_above_hull_meV_per_atom": 117}, "notes_on_the_results": {"notes": ["By their coarse meshes of k-points, the list's energies can be several meV off.", "This is the lowest state found from ten collinear starts. The list's distances and energies, per Co, are from rougher runs with fewer k-points, on the structure relaxed from parallel spins. With the two compared states relaxed and with the full k-points, the best other state of short period (spins opposed in none of the pairs at 2.91 Å and all at 7.19 Å) lies 18.2 meV per Co higher. An order that turns over less often, as with two layers up and two down, or unevenly, as with one spin in four, lies closer to parallel spins, at +12.6 meV per Co with the full k-points, but isn't counted as the best other state. The list leaves out further states, from +39 up."]}}